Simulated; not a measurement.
{"formula": "Mn5Ru3", "space_group": "Pmmm", "property": "orbital make-up of the electronic states", "method": {"name": "r²SCAN, with Löwdin's projections of the states", "program": "our DFT code", "known_error": "In our tests on 61 crystals, our DFT code and VASP agreed within 0.05 eV on a centre and 1 point on a share nine times in ten, but another choice of orbitals often changes a share by 10 to 60% of itself, and typically moves a centre by 0.1 eV, or by 0.3 for an early metal's d and 0.7 for a metal's p."}, "notes": ["Our DFT code projects the states on free atoms' orbitals, made orthogonal by Löwdin's method, and our own script averages over energy, so counts and shares are approximate.", "A shell's centre is the mean energy of the middle 80% of its filled states, over all its element's atoms, and its marks are the means around their 10% and 90% points. Its count includes its share of the bonds, so a formally empty shell has one too.", "Energies are from the Fermi level, and states are counted down to −12 eV. A shell may have gaps between its marks, so its centre is a mean and needn't be a level. Weight in a distant band can pull a mark far out, and the centre too.", "Densities of states are of both spins, and are converged to about 5%, except beside narrow peaks and in dips. Those at the Fermi level are averaged over about 0.1 eV, so beside a steep edge they take in its tail.", "The rest of the states lies in shells that aren't named, such as most elements' outer s, or in no orbital, as between the atoms. Most metals' empty p shells aren't projected on, so their neighbours' counts and shares take in part of that weight.", "The remaining notes are on the crystal's structure and ground state.", "r²SCAN can give a metal moments that are too large, or that the real one lacks, and can choose the wrong order.", "r²SCAN's large moments on Mn made several metals' volumes over 5% too large in our tests."], "values": {"filled_shells": {"Mn 3d": {"electrons_per_atom": 5.5, "centre_eV": -3.06, "lower_mark_eV": -4.7, "upper_mark_eV": -1.0}, "Ru 4d": {"electrons_per_atom": 7.5, "centre_eV": -2.58, "lower_mark_eV": -4.7, "upper_mark_eV": -0.8}}, "states_at_the_fermi_level_per_eV_per_atom": 0.61, "mean_states_per_eV_per_atom_in_ranges_from_the_fermi_level": {"−1.5 to 0 eV": 1.11, "−0.3 to 0 eV": 0.62, "0 to 0.3 eV": 0.61, "0 to 1.5 eV": 0.79}, "shares_at_the_fermi_level_percent": {"Ru 4d": 48, "Mn 3d": 34, "the rest": 18}, "states_at_the_fermi_level_per_eV_per_atom_of_its_element": {"Mn 3d": 0.33, "Ru 4d": 0.79}}, "structure": {"cell": {"a": 3.098, "b": 4.203, "c": 8.383}, "sites": [["Mn", "1a", 0, 0, 0], ["Mn", "1c", 0, 0, 0.5], ["Mn", "1f", 0.5, 0.5, 0], ["Mn", "2r", 0, 0.5, 0.2527], ["Ru", "1h", 0.5, 0.5, 0.5], ["Ru", "2s", 0.5, 0, 0.2471]], "relaxed_in": "r²SCAN", "starting_structure": "a calculated one from the Alexandria database"}, "ground_state": {"method": "r²SCAN", "program": "our DFT code", "energy_above_hull_meV_per_atom": 20, "magnetic_order": "ferrimagnetic"}, "notes_on_the_results": {"notes": ["Within 1.5 eV of the Fermi level the density of states, per eV and atom and averaged over about 0.1 eV, is highest (1.74) at −1.20 eV. Within 1.5 eV of the Fermi level it is lowest (0.59) at +0.05 eV."]}, "run_times": {"this_property": ["Our DFT code, r²SCAN single point with density of states (8 atoms, 495 k-points, 2,688-point k-mesh for the density of states, spin-polarised): 36 s on 16 vCPUs (AMD EPYC)."]}}